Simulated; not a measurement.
{"formula": "Sr2Zn3(PO4)2(TeO3)2", "space_group": "P2_1/c", "property": "phonon spectrum", "method": {"name": "harmonic phonons by finite displacements in r²SCAN", "program": "Our DFT code for the forces and phonopy 4.13 for the interpolation, with our own scripts for the force constants and sums", "known_error": "In our tests of r²SCAN, 11 of 136 crystals with a measured structure had an imaginary mode, and in 7 crystals whose lowest mode was at 20i to 73i cm⁻¹, VASP's lay within 9 cm⁻¹ of it."}, "notes": ["The force constants are from frozen waves at 8 distinct wavevectors, on a superlattice that is at least 10 Å across.", "The LO–TO splitting is from Born charges and ε∞ found by perturbation theory in our DFT code with r²SCAN.", "The optical frequencies at Γ are without the shift of the longitudinal modes.", "The zone's boundary is listed only where a wave doubles the cell.", "The dispersion's lines are in the reciprocal axes of the conventional cell, and run from Γ up to the wave that doubles the primitive cell. A point with * is interpolated, which is least sure for the lowest branches, and can make a real mode imaginary. At ζ = 0 the longitudinal modes have their shift for that direction. Only the lowest and the highest modes are listed, and … stands for the rest.", "A negative frequency is an imaginary one.", "Wavevectors q are in the reciprocal axes of the conventional cell.", "The values leave out spin–orbit coupling.", "The remaining notes are on the crystal's structure and ground state.", "The gap in r²SCAN is typically 20 to 30% too narrow, by our tests."], "caution": "Some of these results are doubtful; see the notes after them.", "values": {"has_imaginary_modes": true, "most_imaginary_frequency_cm-1": -66, "most_imaginary_at": "Γ", "highest_frequency_cm-1": 1127, "optical_frequencies_at_gamma_cm-1": [-66, -66, 47, 50, 53, 61, 70, 72, 73, 80, 94, 95, 98, 101, 103, 103, 106, 107, 108, 112, 117, 121, 121, 128, 131, 132, 132, 133, 134, 137, 137, 138, 139, 144, 145, 156, 157, 162, 162, 162, 166, 169, 176, 181, 184, 189, 189, 193, 194, 194, 195, 199, 203, 204, 205, 208, 219, 220, 221, 230, 232, 242, 249, 256, 260, 262, 270, 287, 287, 292, 299, 310, 310, 321, 327, 398, 399, 402, 402, 417, 419, 432, 438, 449, 449, 450, 453, 460, 468, 473, 474, 513, 515, 516, 529, 538, 545, 550, 551, 554, 556, 582, 583, 617, 618, 621, 621, 645, 646, 647, 647, 678, 678, 693, 693, 748, 749, 754, 770, 935, 936, 940, 945, 974, 975, 1000, 1027, 1039, 1042, 1043, 1052, 1081, 1081, 1081, 1098], "highest_longitudinal_frequency_at_gamma_cm-1": 1127, "frequencies_at_zone_boundary_cm-1": {"q = (0, 0, 1/2)": [-64, -64, 26, 26, 29, 29, 51, 51, 66, 66, 73, 73, 81, 81, 98, 98, 103, 103, 103, 103, 109, 109, 117, 117, 123, 123, 124, 124, 131, 131, 134, 134, 138, 138, 142, 142, 145, 145, 157, 157, 161, 161, 169, 169, 175, 175, 183, 183, 190, 190, 193, 193, 200, 200, 201, 201, 203, 203, 216, 216, 221, 221, 232, 232, 252, 252, 261, 261, 268, 268, 287, 287, 301, 301, 310, 310, 328, 328, 399, 399, 402, 402, 418, 418, 437, 437, 449, 449, 453, 453, 464, 464, 474, 474, 514, 514, 529, 529, 547, 547, 553, 553, 555, 555, 583, 583, 617, 617, 621, 621, 646, 646, 648, 648, 678, 678, 693, 693, 749, 749, 770, 770, 936, 936, 945, 945, 974, 974, 1027, 1027, 1041, 1041, 1051, 1051, 1081, 1081, 1098, 1098], "q = (0, 1/2, 1/2)": [-61, -61, 53, 53, 56, 56, 65, 65, 66, 66, 78, 78, 84, 84, 91, 91, 92, 92, 101, 101, 103, 103, 109, 109, 116, 116, 124, 124, 129, 129, 134, 134, 139, 139, 142, 142, 150, 150, 155, 155, 160, 160, 166, 166, 166, 166, 181, 181, 191, 191, 192, 192, 201, 201, 205, 205, 216, 216, 216, 216, 225, 225, 240, 240, 246, 246, 266, 266, 276, 276, 279, 279, 284, 284, 315, 315, 329, 329, 405, 405, 405, 405, 428, 428, 428, 428, 447, 447, 455, 455, 476, 476, 484, 484, 490, 490, 534, 534, 540, 540, 548, 548, 576, 576, 576, 576, 619, 619, 619, 619, 651, 651, 666, 666, 681, 681, 694, 694, 752, 752, 756, 756, 939, 939, 941, 941, 987, 987, 992, 992, 1051, 1051, 1062, 1062, 1083, 1083, 1088, 1088], "q = (0, 1/2, 0)": [-61, -61, 47, 47, 56, 56, 63, 63, 73, 73, 79, 79, 81, 81, 88, 88, 92, 92, 99, 99, 107, 107, 113, 113, 117, 117, 123, 123, 130, 130, 133, 133, 138, 138, 142, 142, 147, 147, 156, 156, 159, 159, 165, 165, 171, 171, 179, 179, 190, 190, 192, 192, 200, 200, 206, 206, 212, 212, 221, 221, 225, 225, 240, 240, 245, 245, 266, 266, 276, 276, 279, 279, 285, 285, 315, 315, 328, 328, 405, 405, 405, 405, 428, 428, 429, 429, 447, 447, 454, 454, 477, 477, 483, 483, 491, 491, 533, 533, 540, 540, 548, 548, 574, 574, 577, 577, 618, 618, 620, 620, 651, 651, 666, 666, 681, 681, 695, 695, 751, 751, 756, 756, 939, 939, 942, 942, 986, 986, 992, 992, 1050, 1050, 1063, 1063, 1082, 1082, 1088, 1088], "q = (1/2, 1/2, 1/2)": [-58, -58, 61, 61, 73, 73, 79, 79, 83, 83, 85, 85, 94, 94, 102, 102, 103, 103, 105, 105, 109, 109, 117, 117, 121, 121, 122, 122, 135, 135, 136, 136, 138, 138, 144, 144, 150, 150, 150, 150, 155, 155, 165, 165, 165, 165, 177, 177, 184, 184, 186, 186, 191, 191, 197, 197, 205, 205, 208, 208, 228, 228, 235, 235, 243, 243, 245, 245, 266, 266, 299, 299, 311, 311, 314, 314, 318, 318, 378, 378, 401, 401, 431, 431, 433, 433, 443, 443, 458, 458, 463, 463, 483, 483, 516, 516, 517, 517, 538, 538, 538, 538, 565, 565, 567, 567, 618, 618, 620, 620, 657, 657, 673, 673, 700, 700, 708, 708, 749, 749, 751, 751, 938, 938, 939, 939, 989, 989, 990, 990, 1042, 1042, 1049, 1049, 1103, 1103, 1103, 1103], "q = (1/2, 1/2, 0)": [-58, -58, 60, 60, 70, 70, 79, 79, 85, 85, 86, 86, 92, 92, 98, 98, 105, 105, 109, 109, 112, 112, 116, 116, 119, 119, 125, 125, 130, 130, 135, 135, 141, 141, 143, 143, 146, 146, 150, 150, 158, 158, 163, 163, 169, 169, 174, 174, 182, 182, 188, 188, 192, 192, 197, 197, 205, 205, 208, 208, 227, 227, 236, 236, 240, 240, 248, 248, 266, 266, 299, 299, 311, 311, 314, 314, 318, 318, 378, 378, 401, 401, 430, 430, 436, 436, 442, 442, 458, 458, 463, 463, 483, 483, 515, 515, 517, 517, 537, 537, 539, 539, 565, 565, 567, 567, 618, 618, 620, 620, 657, 657, 673, 673, 700, 700, 709, 709, 749, 749, 751, 751, 938, 938, 939, 939, 989, 989, 990, 990, 1042, 1042, 1049, 1049, 1101, 1101, 1104, 1104], "q = (1/2, 0, 0)": [-55, -54, 59, 69, 70, 71, 77, 78, 79, 82, 87, 87, 90, 93, 93, 98, 100, 103, 109, 109, 112, 113, 115, 119, 122, 122, 126, 127, 130, 130, 130, 133, 136, 136, 139, 141, 146, 146, 150, 152, 154, 155, 156, 160, 168, 168, 169, 182, 183, 184, 187, 188, 193, 198, 198, 202, 206, 211, 213, 220, 225, 231, 234, 235, 237, 239, 250, 255, 258, 259, 294, 294, 305, 308, 309, 313, 321, 322, 378, 381, 400, 401, 418, 423, 435, 437, 439, 441, 456, 457, 465, 466, 491, 496, 496, 501, 525, 526, 535, 537, 541, 542, 556, 558, 572, 574, 616, 618, 623, 627, 645, 645, 668, 669, 695, 700, 715, 732, 746, 747, 755, 755, 936, 937, 939, 939, 976, 977, 1002, 1008, 1038, 1039, 1042, 1044, 1087, 1088, 1118, 1127], "q = (1/2, 0, 1/2)": [-55, -55, 66, 66, 69, 69, 77, 77, 80, 80, 87, 87, 93, 93, 95, 95, 103, 103, 108, 108, 112, 112, 115, 115, 123, 123, 124, 124, 131, 131, 133, 133, 136, 136, 142, 142, 144, 144, 150, 150, 155, 155, 158, 158, 169, 169, 176, 176, 183, 183, 187, 187, 196, 196, 201, 201, 209, 209, 216, 216, 228, 228, 236, 236, 241, 241, 244, 244, 262, 262, 294, 294, 306, 306, 312, 312, 321, 321, 380, 380, 401, 401, 421, 421, 436, 436, 440, 440, 456, 456, 465, 465, 492, 492, 500, 500, 526, 526, 536, 536, 542, 542, 557, 557, 573, 573, 617, 617, 625, 625, 645, 645, 668, 668, 697, 697, 724, 724, 746, 746, 755, 755, 936, 936, 939, 939, 977, 977, 1005, 1005, 1039, 1039, 1043, 1043, 1087, 1087, 1123, 1123]}, "dispersion_cm-1": {"(ζ, 0, 0)": {"ζ = 0": [-66, -45, 0, 0, 0, 47, 50, 55, 61, 70, 72, 73, 80, 94, 95, 101, 101, "…", 1052, 1081, 1081, 1098, 1119], "ζ = 1/4*": [-54, -50, 42, 48, 60, 61, 64, 73, 75, 78, 85, 86, 91, 95, 95, "…", 1049, 1082, 1084, 1109, 1123], "ζ = 1/2": [-55, -54, 59, 69, 70, 71, 77, 78, 79, 82, 87, 87, 90, 93, 93, "…", 1044, 1087, 1088, 1118, 1127]}, "(0, ζ, 0)": {"ζ = 0": [-66, -53, 0, 0, 0, 47, 50, 53, 61, 70, 72, 73, 80, 94, 95, 98, 101, "…", 1069, 1081, 1081, 1083, 1098], "ζ = 1/4*": [-62, -58, 25, 32, 41, 52, 54, 60, 67, 69, 74, 78, 82, 88, 89, "…", 1067, 1082, 1082, 1084, 1094], "ζ = 1/2": [-61, -61, 47, 47, 56, 56, 63, 63, 73, 73, 79, 79, 81, 81, 88, 88, 92, 92, 99, 99, 107, 107, 113, 113, 117, 117, 123, 123, 130, 130, "…", 992, 992, 1050, 1050, 1063, 1063, 1082, 1082, 1088, 1088]}, "(0, 0, ζ)": {"ζ = 0": [-66, -60, 0, 0, 0, 47, 50, 55, 61, 70, 72, 73, 80, 94, 95, 98, 101, "…", 1052, 1081, 1081, 1098, 1098], "ζ = 1/4*": [-65, -61, 13, 15, 27, 38, 42, 60, 66, 68, 70, 76, 78, 86, 95, "…", 1052, 1081, 1081, 1098, 1098], "ζ = 1/2": [-64, -64, 26, 26, 29, 29, 51, 51, 66, 66, 73, 73, 81, 81, 98, 98, 103, 103, 103, 103, 109, 109, 117, 117, 123, 123, 124, 124, 131, 131, "…", 1027, 1027, 1041, 1041, 1051, 1051, 1081, 1081, 1098, 1098]}}, "density_of_states": {"bin_width_cm-1": 100, "percent_of_modes": [11, 27, 13, 5, 11, 8, 8, 4, 0, 5, 6, 1], "percent_imaginary": 1.4}, "mean_frequency_cm-1": null, "zero_point_energy_meV_per_atom": null, "vibrational_entropy_J_per_K_mol_atoms": null, "isochoric_heat_capacity_J_per_K_mol_atoms": null}, "structure": {"cell": {"a": 5.232, "b": 7.83, "c": 15.321, "beta": 90.85}, "sites": [["Sr", "4e", 0.4998, 0.0487, 0.7984], ["Zn", "2a", 0, 0, 0], ["Zn", "4e", 0.0111, 0.1128, 0.3827], ["P", "4e", 0.0476, 0.2389, 0.1932], ["Te", "4e", 0.4901, 0.2284, 0.5087], ["O", "4e", 0.1147, 0.1097, 0.1216], ["O", "4e", 0.1596, 0.0842, 0.67], ["O", "4e", 0.2035, 0.1844, 0.2767], ["O", "4e", 0.2381, 0.7426, 0.2888], ["O", "4e", 0.2482, 0.7357, 0.5735], ["O", "4e", 0.2921, 0.0486, 0.4595], ["O", "4e", 0.2937, 0.1031, 0.9467]], "relaxed_in": "r²SCAN", "starting_structure": "a measured one from the Crystallography Open Database"}, "ground_state": {"method": "r²SCAN", "program": "our DFT code", "energy_above_hull_meV_per_atom": 0, "magnetic_order": "none"}, "notes_on_the_results": {"notes": ["There are imaginary modes at 8 of the 8 wavevectors that were calculated. The lowest calculated mode is 66i cm⁻¹ at Γ. It has 56% of its kinetic energy on Zn and 34% on O. So the crystal would distort at 0 K, unless zero-point motion prevents it. Heat can make such a structure stable, which harmonic phonons can't show.", "The sums over the modes don't count as values, since they need every mode to be real. With every imaginary mode, which is 1.4% of all, taken as a real one of the same size, the sums over the zone give a mean frequency of 388 cm⁻¹, a zero-point energy of 72.2 meV per atom, and at 298 K an entropy of 21.8 and a heat capacity of 18.3 J/(K·mol of atoms). The lowest gap in the spectrum runs from 329 to 378 cm⁻¹."]}, "run_times": {"this_property": ["Our DFT code, r²SCAN single point, 321 runs: from 19 s (46 atoms, 32 k-points) to 2.5 min (92 atoms, 16 k-points) on 16 vCPUs (AMD EPYC), summing to 4.0 h.", "Our DFT code, r²SCAN DFPT permittivity and Born charges with their ground state (46 atoms, 16 k-points, further k-points of its own for the field's response): 55 s on 16 vCPUs (AMD EPYC).", "phonopy, phonon spectrum and thermal properties from given force constants (46 atoms): 48 s on 4 vCPUs (Intel Xeon).", "phonopy, phonon density of states from given force constants (46 atoms): 5 s on 4 vCPUs (Intel Xeon).", "phonopy, phonon dispersion from given force constants (46 atoms): 3 s on 4 vCPUs (Intel Xeon).", "Together these used 64 vCPU-hours."]}}